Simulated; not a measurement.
{"formula": "Mg3WO6", "space_group": "R-3", "property": "effective masses", "method": {"name": "r²SCAN without spin–orbit coupling or phonons, as the bare bands' conductivity masses, averaged over each edge's carriers at 300 K", "program": "The DFT code and BoltzTraP2 26.3.1"}, "notes": ["A carrier's mass is the harmonic mean over directions.", "The distance to the next band is the least at one k-point, among the states within 0.1 eV of the edge.", "Spin–orbit coupling on its heavy atoms can change the masses markedly.", "Coordinates of k are in the reciprocal axes of the conventional cell.", "The remaining notes are on the crystal's structure and ground state.", "In a wide-gap oxide of Ti, V, Nb, Ta, Mo or W, the gap in r²SCAN is typically 0 to 15% below the measured edge of absorption, by our tests.", "With spin–orbit coupling a gap in r²SCAN is usually too narrow, so it needn't be nearer the real one than the gap without."], "caution": "Some of these results are doubtful; see the notes after them.", "values": {"electron_mass_mₑ": 4.2, "electron_masses_by_direction_mₑ": {"in the ab plane": 4.8, "along c": 3.2}, "electron_density_of_states_mass_mₑ": 12, "effective_density_of_conduction_states_at_300_K_per_cm3": 1.1e+21, "conduction_bottom_at": "zone-boundary point k = (0.5, 0.5, 0)", "distance_to_the_next_conduction_band_eV": 0.0, "hole_mass_mₑ": 7.1, "hole_masses_by_direction_mₑ": {"in the ab plane": 7.7, "along c": 6.1}, "hole_density_of_states_mass_mₑ": 11, "effective_density_of_valence_states_at_300_K_per_cm3": 8.8e+20, "valence_top_at": "zone-boundary point k = (0, 1, 0.5)", "distance_to_the_next_valence_band_eV": 0.11}, "structure": {"cell": {"a": 8.62, "c": 10.154}, "sites": [["Mg", "18f", 0.0423, 0.2698, 0.2075], ["W", "3a", 0, 0, 0], ["W", "3b", 0, 0, 0.5], ["O", "18f", 0.0211, 0.1862, 0.8859], ["O", "18f", 0.0248, 0.1978, 0.3974]], "relaxed_in": "r²SCAN", "starting_structure": "a calculated one from the Alexandria database"}, "ground_state": {"method": "r²SCAN", "program": "dft", "energy_above_hull_meV_per_atom": 33, "magnetic_order": "none"}, "notes_on_the_results": {"on_the_method": {"known_error": "We have no test on bands as narrow as its electrons' and holes', whose masses depend strongly on the functional, and whose real carriers often hop as small polarons."}}, "run_times": {"this_property": ["r²SCAN single point with band energies, 5 runs (20 atoms, 54 k-points): from 5 s (bands at 46 k-points) to 39 s (bands at 320 k-points) on 16 vCPUs, summing to 1.9 min.", "r²SCAN single point with band energies (20 atoms, 54 k-points, bands at 14 k-points): 13 s on 4 vCPUs (Intel Xeon).", "BoltzTraP2, band interpolation and Boltzmann transport (20 atoms, 12 bands, 569 irreducible k-points): 27 s on 4 vCPUs (Intel Xeon).", "Together these used 33 vCPU-minutes."]}}